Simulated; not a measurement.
{"formula": "KTiVCl6", "space_group": "C2/c", "property": "band gap", "method": {"name": "HSE06, without phonons or spin–orbit coupling", "program": "dft", "known_error": "In our tests on 44 magnetic insulators of 3d metals, HSE06 missed the measured gap, mostly an edge of absorption, by 0.7 eV on average, and was usually too wide."}, "notes": ["Whether the gap is direct is judged in the zone of the magnetic cell, which is twice as large as the crystal's primitive cell and folds its bands.", "HSE06 can hold up moments and open a false gap in a compound that is really a metal, as many with one d electron or a mixed valence are.", "The remaining notes are on the crystal's structure and ground state.", "The crystal's structure is within 0.1 Å of space group P-31c.", "r²SCAN+U+rVV10 can choose the wrong magnetic order, or give one to a crystal that really has none.", "With a U, an order of the d orbitals can distort a crystal far more than it really does."], "structure": {"cell": {"a": 6.388, "b": 11.07, "c": 13.529, "beta": 90.05}, "sites": [["K", "4a", 0, 0, 0], ["Ti", "4e", 0, 0.3337, 0.25], ["V", "4e", 0, 0.6687, 0.25], ["Cl", "8f", 0.1333, 0.4982, 0.3527], ["Cl", "8f", 0.1778, 0.1856, 0.3526], ["Cl", "8f", 0.1872, 0.1823, 0.8544]], "relaxed_in": "r²SCAN+U+rVV10 (U = 1.4 eV on Ti and 1 eV on V)", "starting_structure": "a calculated one from the Alexandria database"}, "values": {"band_gap_eV": 2.31, "gap_type": "indirect, but nearly direct", "least_direct_gap_eV": 2.33, "sizes_of_the_largest_moments_within_atomic_spheres_μB": {"V": 2.49, "Ti": 0.84}}, "ground_state": {"method": "r²SCAN+U+rVV10", "program": "dft", "energy_above_hull_meV_per_atom": 10, "band_gap_eV": 1.29, "magnetic_order": "antiferromagnetic"}, "notes_on_the_results": {"notes": ["The remaining notes are on the crystal's structure and ground state.", "The crystal's relaxation began in space group P-31c with 18 atoms in the primitive cell, and didn't keep that symmetry."]}, "run_times": {"this_property": ["HSE06 single point with band energies (36 atoms, 6 k-points, bands at 6 k-points, spin-polarised): 2.8 min on 32 vCPUs (Intel Xeon)."]}}